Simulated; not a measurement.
{"formula": "Ag6GeO4(SO4)", "space_group": "I4_1/amd", "property": "electric field gradients and quadrupole couplings", "method": {"name": "r²SCAN", "program": "dft", "known_error": "In our tests on 74 crystals, 83 quadrupole couplings of various elements lay typically 10% from the measured ones, and within 25% four times in five, though small ones can be far off."}, "notes": ["The gradients are for atoms at rest. Vzz is the tensor's principal value of largest size. A coupling is the size of eQVzz/h, for the isotope's tabulated quadrupole moment Q (Stone, IAEA, INDC(NDS)-0833, 2021). A site's number counts its element's sites in the structure's order.", "The remaining notes are on the crystal's structure and ground state.", "r²SCAN puts Cu's and Ag's filled d levels too high, so such a compound's gap is typically 0.8 to 1.5 eV too narrow, and can close."], "caution": "Some of these results are doubtful; see the notes after them.", "values": {"sites": {"Ag1": {"Vzz_1e21_V_per_m2": -4.05, "asymmetry": 0.66}, "Ag2": {"Vzz_1e21_V_per_m2": -11.8, "asymmetry": 0.77}, "Ge": {"Vzz_1e21_V_per_m2": 0.74, "asymmetry": 0.0, "isotope": "73Ge", "quadrupole_coupling_size_MHz": 3.48, "highest_NQR_line_MHz": 0.581}, "S": {"Vzz_1e21_V_per_m2": 0.17, "asymmetry": 0.0, "isotope": "33S", "quadrupole_coupling_size_MHz": 0.292, "highest_NQR_line_MHz": 0.146}, "O1": {"Vzz_1e21_V_per_m2": 5.41, "asymmetry": 0.01, "Vzz_axis": "towards a neighbouring Ge", "isotope": "17O", "quadrupole_coupling_size_MHz": 3.35, "highest_NQR_line_MHz": 1.0}, "O2": {"Vzz_1e21_V_per_m2": 13.1, "asymmetry": 0.04, "Vzz_axis": "towards a neighbouring S", "isotope": "17O", "quadrupole_coupling_size_MHz": 8.09, "highest_NQR_line_MHz": 2.43}}}, "structure": {"origin_choice": 2, "cell": {"a": 6.981, "c": 18.296}, "sites": [["Ag", "8e", 0, 0.25, 0.1076], ["Ag", "16f", 0.2096, 0, 0], ["Ge", "4a", 0, 0.75, 0.125], ["S", "4b", 0, 0.25, 0.375], ["O", "16h", 0, 0.0413, 0.8209], ["O", "16h", 0, 0.0758, 0.4217]], "relaxed_in": "r²SCAN", "starting_structure": "a measured one from the Crystallography Open Database"}, "ground_state": {"method": "r²SCAN", "program": "dft", "energy_above_hull_meV_per_atom": 0, "magnetic_order": "none"}, "notes_on_the_results": {"notes": ["By Löwdin's projections, O1's p orbital along the axis of Vzz holds 1.59 electrons, and the two across it 1.74 each on average; O2's p orbital along the axis of Vzz holds 1.46 electrons, and the two across it 1.79 each on average. These counts move charge from anions to cations, so they compare only between sites with like neighbours, and to about 0.03 electron. They can explain a change of tens of percent in a gradient, but no smaller one.", "At Ag1, Ag2, Ge and S, a coarser mesh of k-points may change the gradient by up to a quarter, or by 0.04 × 10²¹ V/m² where it is small."]}, "run_times": {"this_property": ["r²SCAN single point with electric field gradients, 2 runs (32 atoms): 7 s (147 k-points) and 9 s (243 k-points) on 16 vCPUs (AMD EPYC).", "r²SCAN single point (32 atoms, 200 k-points): 14 s on 16 vCPUs (AMD EPYC).", "Together these used 8.0 vCPU-minutes."]}}